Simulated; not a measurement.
{"formula": "BaPdMoO6", "space_group": "P312", "property": "orbital make-up of the electronic states", "method": {"name": "r²SCAN, with Löwdin's projections of the states", "program": "our DFT code", "known_error": "In our tests on 61 crystals, our DFT code and VASP agreed within 0.05 eV on a centre and 1 point on a share nine times in ten, but another choice of orbitals often changes a share by 10 to 60% of itself, and typically moves a centre by 0.1 eV, or by 0.3 for an early metal's d and 0.7 for a metal's p."}, "notes": ["Our DFT code projects the states on free atoms' orbitals, made orthogonal by Löwdin's method, and our own script averages over energy, so counts and shares are approximate.", "A shell's centre is the mean energy of the middle 80% of its filled states, over all its element's atoms, and its marks are the means around their 10% and 90% points. Its count includes its share of the bonds, so a formally empty shell has one too.", "What a shell has below the lowest energy that is counted, as in the 2s bands of N, O and F, is left out, so its count can be short.", "Energies are from the valence-band top, and states are counted down to −12 eV, or −17 for Ba 5p. A shell may have gaps between its marks, so its centre is a mean and needn't be a level. Weight in a distant band can pull a mark far out, and the centre too.", "The shares of the highest filled and the lowest empty state are means over any states that are degenerate with them. Those within 0.3 eV can differ, since a flatter band nearby can outweigh that state.", "The rest of the states lies in shells that aren't named, such as most elements' outer s, or in no orbital, as between the atoms. Most metals' empty p shells aren't projected on, so their neighbours' counts and shares take in part of that weight.", "The empty d shell of Ba is projected on for the shares, and not for the counts.", "The d shell of Ba is wide enough to take in part of the neighbours' states, so its weight in the filled states can be too high.", "These states are calculated without spin–orbit coupling, which would split Ba 5p.", "The remaining notes are on the crystal's structure and ground state.", "In our tests on compounds of Rh, Ir, Pd, Pt or Au with oxygen or a halogen, the gap in r²SCAN was typically 30 to 50% narrower than HSE06's, which may itself be too wide."], "values": {"filled_shells": {"Ba 5p": {"electrons_per_atom": 5.9, "centre_eV": -10.66, "lower_mark_eV": -10.7, "upper_mark_eV": -9.6}, "Pd 4d": {"electrons_per_atom": 7.8, "centre_eV": -3.67, "lower_mark_eV": -5.9, "upper_mark_eV": -0.5}, "Mo 4d": {"electrons_per_atom": 3.3, "centre_eV": -4.56, "lower_mark_eV": -5.9, "upper_mark_eV": -1.9}, "O 2p": {"electrons_per_atom": 4.9, "centre_eV": -2.83, "lower_mark_eV": -5.6, "upper_mark_eV": -0.9}}, "shares_within_0.3_eV_of_the_valence_band_top_percent": {"O 2p": 64, "Pd 4d": 31, "Mo 4d": 1, "Ba 5d": 1, "the rest": 2}, "shares_within_0.3_eV_of_the_conduction_band_bottom_percent": {"O 2p": 40, "Pd 4d": 26, "Mo 4d": 26, "Ba 5d": 2, "the rest": 6}, "shares_of_the_highest_filled_state_percent": {"O 2p": 66, "Pd 4d": 31, "the rest": 2}, "shares_of_the_lowest_empty_state_percent": {"O 2p": 41, "Pd 4d": 29, "Mo 4d": 22, "Ba 5d": 3, "the rest": 5}}, "structure": {"cell": {"a": 5.258, "c": 5.682}, "sites": [["Ba", "1a", 0, 0, 0], ["Pd", "1d", "1/3", "2/3", 0.5], ["Mo", "1f", "2/3", "1/3", 0.5], ["O", "6l", 0.3911, 0.0107, 0.3097]], "relaxed_in": "r²SCAN", "starting_structure": "a calculated one from the Alexandria database"}, "ground_state": {"method": "r²SCAN", "program": "our DFT code", "energy_above_hull_meV_per_atom": 123, "magnetic_order": "none"}, "notes_on_the_results": {"notes": ["The highest energy at which Ba 5p holds most of the states is −10.48 eV, and the next band begins 4.30 eV above that."]}, "run_times": {"this_property": ["Our DFT code, r²SCAN single point with density of states, 2 runs (9 atoms, 180 k-points, 1,440-point k-mesh for the density of states): 14 s each on 16 vCPUs (AMD EPYC).", "Of these, the runs added for the analysis of the shells (methods run: r²SCAN) used 3.7 vCPU-minutes.", "Of these, the runs added for the analysis of the band edges (methods run: r²SCAN) used 3.7 vCPU-minutes.", "A calculation may also rest on runs that weren't added for it."]}}